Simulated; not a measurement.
{"material": "amorphous SiO₂/largely crystalline HfO₂ with an oxide layer of 75% Be and 25% Ge", "family": "dipole layers between amorphous silica and largely crystalline hafnia", "design": {"dopant": "Be", "codopant": "Ge", "share": 25}, "added_cations_1e14_per_cm2": {"Be": 5.44, "Ge": 1.81}, "method": "Learned potentials made this structure. NEP89 quenched the two films, and PET-MAD relaxed them, and then, with every mass set to 25 u, melted the middle of the stack at 5000 K, held it at 3200 K for 4.5 ps, cooled it to 1400 K in 9 ps and then to 100 K, and relaxed it. r²SCAN at 500 eV (PAW, Γ point, dipole correction) then relaxed it for up to 12 steps, towards 0.12 eV/Å. Atoms tagged 0 stayed where the potentials put them, and those tagged 2 moved as one body. The undoped stacks' and crystalline oxides' values were calculated beforehand in the DFT code, with the same PAW files. A threshold shift is the vacuum step of a blank, which is the same stack with a layer of HfO₂, less this stack's.", "check_against_measurements": "This method missed its check: for six elements, differences between mean shifts were 0.32 V off, where 0.25 was allowed and predicting no change gives 0.44. That supports a large change's direction, and not its size. The other quantities are unchecked. No measured shift was compared for Be. No measured shift was compared for Ge.", "limits": "There is no silicon channel, gate metal or fixed charge, and the layer was put at the interface by hand. The potentials have no explicit long-range electrostatics. PET-MAD's energies favour large dipoles more than r²SCAN's do, so it probably exaggerates differences between layers. The slab's free faces can set its gap. The melt's height is fixed by an assumed volume for each oxide, which the added thickness mostly repeats.", "note": "This is one small glass. Its step scatters from glass to glass by 0.6 to 1.2 V, depending on the layer, so only the mean of many is a prediction. A state's shares are as the DFT code divides it among the atoms, and another division would give other shares.", "zero_of_the_shifts": "The blank only adds HfO₂ to HfO₂, which should shift nothing, yet its vacuum step lies 0.26 ± 0.05 V from that of the stack with no layer, for an unknown cause. So the zero of these shifts is unsure by about that much, and those from the blank were mostly more negative than the measured ones.", "threshold_shift_of_all_cells_V": {"mean": 0.095, "standard_error": 0.079, "cells": 124, "mean_from_the_stack_with_no_layer": 0.355}, "r2SCAN": {"vacuum_step_hafnia_less_silica_eV": -1.806, "slab_gap_eV": 4.151, "highest_filled_state_shares": {"O": 0.95, "Si": 0.0, "Hf": 0.04, "Be": 0.0, "Ge": 0.01}, "lowest_empty_state_shares": {"O": 0.4, "Si": 0.0, "Hf": 0.6, "Be": 0.0, "Ge": 0.0}, "threshold_shift_V": 0.247, "largest_force_left_eV_per_angstrom": 0.12, "dopants": {"Be": {"effective_coordination_number": 3.22, "oxygen_bond_angstrom": 1.606, "share_of_its_oxygens_on_Si": 0.2, "share_of_its_oxygens_on_Hf": 0.8}, "Ge": {"effective_coordination_number": 3.91, "oxygen_bond_angstrom": 1.756, "share_of_its_oxygens_on_Si": 0.38, "share_of_its_oxygens_on_Hf": 0.62}}, "Si_O_Si_bridges": 43, "oxygens_on_one_Si": 10, "O_O_bonds": 0}, "structure_from_the_learned_potentials": {"cell_angstrom": [10.5, 10.5, 28.0], "elements": "O O Si O O O O Si Si O O Si O O O Si O O Si Si Si O O Si O O O Si O O Si Si O O O O O Si Si O O O Si Si O O Si O O Si O O O O O O O O O Si O Si Si O O O O Si Si O O Si O Hf O Hf O Hf Hf O O Hf Hf O O O O Hf O O O O O O O Hf O Hf O Hf O Hf O O Hf O O Hf O O O Hf O Hf O O O O O Hf O O O Hf O O O O Hf Hf O Hf Hf Hf O O O Hf O O O O O Hf Be O O Be Ge Be O Ge Be Be O O Be O O O O O", "tags": "011101000101001110010010000011001100010010101110111010100001101011110111112211121121222211222112111112122111222222221111121112121221121222211222111111111111111111", "positions_angstrom": [[2.293, 9.936, 7.278], [7.746, 0.632, 10.156], [5.066, 7.638, 12.145], [2.82, 5.013, 11.162], [10.026, 10.475, 7.483], [8.229, 1.938, 13.949], [7.614, 9.796, 6.174], [3.198, 8.731, 6.684], [0.568, 2.601, 8.751], [5.157, 0.475, 10.65], [9.346, 1.275, 5.386], [2.799, 9.81, 12.678], [1.461, 1.271, 8.759], [9.196, 4.045, 5.518], [7.484, 4.65, 13.245], [6.648, 6.402, 9.821], [6.289, 7.978, 13.082], [6.15, 9.936, 8.33], [1.002, 10.329, 8.178], [7.94, 4.506, 11.714], [3.392, 6.002, 7.56], [3.493, 7.612, 7.837], [6.388, 3.021, 15.338], [0.441, 7.893, 5.884], [5.853, 1.203, 6.368], [0.282, 7.858, 7.525], [1.754, 5.787, 7.626], [6.083, 5.442, 6.826], [8.098, 7.141, 9.831], [3.935, 8.816, 12.142], [0.398, 6.431, 8.336], [9.341, 2.633, 6.307], [9.193, 5.568, 11.598], [3.812, 2.758, 10.45], [2.081, 8.043, 5.612], [0.166, 2.857, 7.209], [4.703, 9.292, 6.202], [3.049, 4.066, 9.857], [6.062, 10.117, 6.714], [10.09, 9.16, 5.302], [4.312, 6.334, 12.762], [6.029, 2.026, 8.829], [2.866, 5.647, 12.649], [9.2, 10.286, 6.078], [0.697, 9.514, 9.568], [1.534, 3.729, 9.377], [0.125, 9.642, 11.082], [9.614, 5.577, 7.74], [9.907, 0.575, 11.415], [4.358, 1.623, 11.478], [9.712, 2.407, 9.551], [6.267, 6.156, 8.268], [5.538, 7.3, 10.605], [4.55, 5.86, 6.359], [1.361, 9.489, 12.082], [10.116, 6.56, 5.372], [7.469, 5.895, 6.052], [5.995, 3.833, 6.829], [8.076, 2.392, 7.287], [6.278, 0.577, 9.5], [6.179, 0.338, 14.747], [9.087, 5.544, 6.163], [8.896, 1.642, 10.702], [3.85, 4.76, 8.53], [9.672, 8.366, 11.452], [0.313, 8.003, 15.444], [6.825, 4.981, 10.618], [9.418, 6.93, 10.753], [6.465, 2.39, 7.311], [8.303, 2.935, 11.476], [0.285, 6.609, 9.899], [9.209, 7.418, 15.564], [6.32, 4.779, 18.918], [8.418, 0.732, 18.481], [4.785, 0.524, 20.688], [8.277, 1.786, 22.267], [1.805, 2.27, 16.995], [1.402, 5.635, 18.589], [6.0, 3.593, 17.245], [6.523, 2.937, 22.696], [2.906, 4.353, 18.971], [3.079, 8.376, 17.467], [10.023, 4.372, 21.165], [8.825, 1.759, 16.608], [4.784, 5.774, 20.683], [10.03, 0.496, 22.641], [1.274, 0.53, 20.684], [4.779, 7.034, 22.264], [2.967, 1.648, 19.189], [6.727, 7.187, 18.864], [10.033, 8.187, 22.694], [8.28, 8.502, 20.881], [4.782, 8.501, 20.876], [6.525, 9.939, 19.09], [3.854, 2.47, 14.881], [4.778, 1.786, 22.267], [6.551, 1.919, 18.34], [1.298, 6.082, 14.976], [1.511, 7.493, 18.265], [8.3, 0.392, 15.114], [4.275, 2.398, 17.362], [1.275, 1.787, 22.266], [10.256, 3.444, 15.065], [1.274, 3.254, 20.875], [1.276, 7.037, 22.261], [3.01, 9.699, 19.074], [2.926, 7.048, 15.83], [8.315, 3.722, 14.754], [6.534, 0.496, 22.639], [4.777, 3.248, 20.872], [3.027, 5.744, 22.626], [10.03, 9.624, 21.168], [8.273, 5.78, 20.684], [3.026, 4.367, 21.162], [8.275, 3.253, 20.876], [1.269, 5.777, 20.681], [5.84, 7.42, 15.815], [7.968, 4.406, 16.894], [2.555, 9.692, 14.308], [6.503, 8.564, 17.406], [10.024, 9.97, 19.02], [3.027, 8.184, 22.692], [9.608, 5.988, 14.932], [4.813, 0.69, 18.627], [10.006, 4.817, 18.862], [6.528, 5.745, 22.64], [8.679, 7.215, 17.119], [6.527, 8.186, 22.698], [1.273, 0.588, 18.605], [6.533, 9.62, 21.17], [8.285, 0.529, 20.686], [10.451, 3.186, 16.969], [8.158, 5.768, 18.445], [6.526, 4.371, 21.167], [10.235, 0.066, 14.699], [10.025, 2.938, 22.694], [3.027, 0.495, 22.635], [8.279, 7.034, 22.268], [3.026, 2.936, 22.692], [8.14, 8.42, 14.869], [1.119, 4.94, 16.73], [1.28, 8.504, 20.87], [10.024, 5.746, 22.636], [3.03, 9.62, 21.167], [4.524, 6.442, 16.264], [7.909, 9.953, 16.983], [4.636, 4.841, 16.126], [3.885, 4.119, 14.966], [1.058, 9.651, 15.213], [3.023, 2.914, 18.355], [4.777, 9.702, 17.211], [5.498, 1.854, 14.308], [3.189, 2.19, 16.242], [6.641, 7.883, 14.517], [5.336, 2.295, 12.617], [3.197, 0.841, 12.296], [5.359, 6.292, 19.11], [2.789, 4.72, 14.054], [4.41, 6.906, 17.968], [1.703, 9.962, 16.827], [1.576, 6.544, 13.038], [10.226, 1.955, 18.642]]}, "structure_after_r2SCAN": {"cell_angstrom": [10.5, 10.5, 28.0], "elements": "O O Si O O O O Si Si O O Si O O O Si O O Si Si Si O O Si O O O Si O O Si Si O O O O O Si Si O O O Si Si O O Si O O Si O O O O O O O O O Si O Si Si O O O O Si Si O O Si O Hf O Hf O Hf Hf O O Hf Hf O O O O Hf O O O O O O O Hf O Hf O Hf O Hf O O Hf O O Hf O O O Hf O Hf O O O O O Hf O O O Hf O O O O Hf Hf O Hf Hf Hf O O O Hf O O O O O Hf Be O O Be Ge Be O Ge Be Be O O Be O O O O O", "tags": "011101000101001110010010000011001100010010101110111010100001101011110111112211121121222211222112111112122111222222221111121112121221121222211222111111111111111111", "positions_angstrom": [[2.293, 9.936, 7.278], [7.738, 0.649, 10.18], [5.12, 7.653, 12.09], [2.888, 5.019, 11.122], [10.026, 10.475, 7.483], [8.31, 1.824, 13.848], [7.614, 9.796, 6.174], [3.198, 8.731, 6.684], [0.568, 2.601, 8.751], [5.137, 0.441, 10.608], [9.346, 1.275, 5.386], [2.837, 9.786, 12.629], [1.461, 1.271, 8.759], [9.196, 4.045, 5.518], [7.52, 4.622, 13.25], [6.676, 6.416, 9.802], [6.355, 8.006, 13.009], [6.15, 9.936, 8.33], [1.002, 10.329, 8.178], [7.955, 4.527, 11.706], [3.392, 6.002, 7.56], [3.493, 7.612, 7.837], [6.49, 2.9, 15.26], [0.441, 7.893, 5.884], [5.853, 1.203, 6.368], [0.282, 7.858, 7.525], [1.754, 5.787, 7.626], [6.083, 5.442, 6.826], [8.128, 7.147, 9.803], [3.961, 8.796, 12.076], [0.398, 6.431, 8.336], [9.341, 2.633, 6.307], [9.196, 5.601, 11.606], [3.807, 2.735, 10.43], [2.081, 8.043, 5.612], [0.166, 2.857, 7.209], [4.703, 9.292, 6.202], [3.06, 4.052, 9.835], [6.062, 10.117, 6.714], [10.09, 9.16, 5.302], [4.415, 6.327, 12.718], [6.029, 2.026, 8.829], [2.979, 5.627, 12.605], [9.2, 10.286, 6.078], [0.706, 9.508, 9.563], [1.536, 3.725, 9.382], [0.141, 9.648, 11.074], [9.614, 5.577, 7.74], [9.924, 0.58, 11.403], [4.37, 1.6, 11.44], [9.71, 2.399, 9.539], [6.267, 6.156, 8.268], [5.569, 7.334, 10.55], [4.55, 5.86, 6.359], [1.384, 9.482, 12.066], [10.116, 6.56, 5.372], [7.469, 5.895, 6.052], [5.995, 3.833, 6.829], [8.076, 2.392, 7.287], [6.284, 0.575, 9.493], [6.249, 0.242, 14.675], [9.087, 5.544, 6.163], [8.904, 1.649, 10.706], [3.85, 4.76, 8.53], [9.682, 8.379, 11.449], [0.426, 7.917, 15.408], [6.839, 5.006, 10.622], [9.436, 6.946, 10.742], [6.465, 2.39, 7.311], [8.344, 2.965, 11.469], [0.302, 6.61, 9.899], [9.326, 7.325, 15.475], [6.45, 4.661, 18.824], [8.543, 0.61, 18.378], [4.922, 0.401, 20.594], [8.414, 1.662, 22.173], [1.927, 2.167, 16.909], [1.543, 5.512, 18.498], [6.123, 3.464, 17.166], [6.66, 2.814, 22.602], [3.045, 4.224, 18.876], [3.228, 8.268, 17.367], [10.16, 4.248, 21.071], [8.91, 1.646, 16.509], [4.921, 5.65, 20.588], [10.167, 0.372, 22.547], [1.41, 0.406, 20.59], [4.916, 6.91, 22.17], [3.09, 1.542, 19.115], [6.871, 7.06, 18.806], [10.169, 8.063, 22.6], [8.417, 8.378, 20.787], [4.918, 8.377, 20.782], [6.653, 9.808, 18.998], [3.948, 2.391, 14.799], [4.914, 1.663, 22.173], [6.672, 1.798, 18.267], [1.408, 5.996, 14.911], [1.699, 7.365, 18.218], [8.379, 0.278, 15.016], [4.397, 2.268, 17.268], [1.411, 1.663, 22.172], [10.353, 3.338, 14.98], [1.411, 3.13, 20.78], [1.413, 6.914, 22.167], [3.156, 9.59, 18.98], [3.062, 6.952, 15.752], [8.408, 3.601, 14.67], [6.67, 0.372, 22.545], [4.914, 3.124, 20.778], [3.163, 5.621, 22.532], [10.166, 9.5, 21.074], [8.409, 5.656, 20.59], [3.162, 4.244, 21.068], [8.411, 3.129, 20.782], [1.405, 5.654, 20.587], [5.974, 7.304, 15.723], [8.084, 4.292, 16.801], [2.642, 9.627, 14.258], [6.637, 8.429, 17.339], [10.156, 9.851, 18.926], [3.164, 8.06, 22.598], [9.741, 5.903, 14.844], [4.926, 0.564, 18.536], [10.136, 4.692, 18.764], [6.664, 5.621, 22.546], [8.785, 7.104, 17.021], [6.664, 8.062, 22.604], [1.398, 0.484, 18.52], [6.669, 9.496, 21.076], [8.422, 0.405, 20.591], [10.567, 3.079, 16.872], [8.292, 5.645, 18.349], [6.662, 4.247, 21.072], [10.328, -0.025, 14.652], [10.161, 2.814, 22.6], [3.164, 0.371, 22.54], [8.415, 6.91, 22.174], [3.163, 2.812, 22.598], [8.258, 8.315, 14.761], [1.25, 4.828, 16.642], [1.416, 8.38, 20.776], [10.16, 5.622, 22.542], [3.167, 9.496, 21.073], [4.659, 6.335, 16.171], [8.024, 9.826, 16.888], [4.75, 4.736, 16.055], [3.996, 4.032, 14.889], [1.153, 9.563, 15.158], [3.15, 2.789, 18.261], [4.917, 9.586, 17.119], [5.581, 1.759, 14.222], [3.3, 2.08, 16.153], [6.745, 7.802, 14.426], [5.402, 2.248, 12.547], [3.222, 0.824, 12.278], [5.512, 6.164, 19.018], [2.913, 4.659, 13.976], [4.574, 6.814, 17.883], [1.825, 9.854, 16.76], [1.688, 6.518, 13.004], [10.337, 1.833, 18.536]]}, "run_times": ["melt and quench of 2 cells with the learned potential PET-MAD, 64 runs (162 atoms): 2,275 to 5,627 s each on 4 vCPUs (AMD EPYC, Intel Xeon).", "r²SCAN relaxation, 128 runs (162 atoms): 109 to 960 s each on 16 vCPUs (AMD EPYC, Intel Xeon).", "HSE06 single point, 4 runs (162 atoms): 334 to 816 s each on 16 vCPUs (AMD EPYC, Intel Xeon)."]}